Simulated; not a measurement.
{"fragment": "Si2Cl6", "formula": "Si2Cl6", "face": "NiSi(010)", "about": "Part of a network of reactions for the thermal atomic layer deposition of NiSi on itself. The slab was cut from the crystal at rev-vdW-DF2's lattice (a = 5.156, b = 3.364, c = 5.600 Å), and is 6.7 Å thick, with its lowest 40% of atoms held and Ni and Si outermost. In rev-vdW-DF2 its surface energy is 16% above that of the lowest face that was tried, (111), at chemical potentials midway between those of the film's equilibria with its two neighbouring solids. In rev-vdW-DF2's tests of this slab with Cl, CO and an adatom, a finer k-mesh than the energies' moved an energy of adsorption by up to 0.01 eV (0.9%), a wider cell (where the site was the same) by 0.05 eV (3.9%), and more held layers by 0.03 eV (2.3%), where the percentages are of those energies' mean size. Large adsorbates in the wide cell also shift the top atoms sideways, by up to 0.5 Å, which those tests don't cover. ", "method": "Plane-wave PAW DFT. rev-vdW-DF2 made the structures and vibrations, from starts that learned potentials proposed, and r²SCAN+rVV10, optB88-vdW and RPBE are single points on those structures. optB88-vdW is close kin to rev-vdW-DF2, so their agreement shows little, and RPBE has no dispersion, so it binds large fragments too weakly. A star marks what is adsorbed. Each fragment is alone in its cell on a clean face, where a film that grows is crowded and rough. Energies are electronic, with no zero-point energy unless they say so. The slab is Ni40Si40, with its lowest 32 atoms held, in a cell of 1.16 nm² by 25 Å, with a dipole correction. Its k-mesh is 2×2 shifted for structures and 3×3 shifted for energies, which are extrapolated from a Gaussian smearing of 0.2 eV. Each energy had a search for lower electronic states. rev-vdW-DF2's also tested for a magnet, and the other methods have spin only where it found one. Free molecules and solids were relaxed in rev-vdW-DF2 too, in cells and meshes of their own, and each method has one cutoff for them and the slab. Atoms count as bonded within 1.22 times the sum of their covalent radii plus 0.1 Å, and hollows of different stacking aren't told apart. Wavenumbers are with the slab held still, so by the reduced mass the stretch of a bond to one of its atoms is too low, by up to about half where that atom is much the lighter.", "search": "The learned potential PET-MAD relaxed 112 starts, which were made by bringing the free molecule down onto the face, so a form that lies behind a barrier isn't among them. It then tried 96 changes to the lowest. Another learned potential relaxed 144 more starts. DFT relaxed 5 of the proposed structures.", "known_errors": ["Against 9 binding energies of H, O and small molecules on Ru, Rh and Ir, derived from measurements, the mean absolute error was 0.33 eV (29% of the mean size) in rev-vdW-DF2, 0.49 (43%) in r²SCAN+rVV10, 0.33 (29%) in optB88-vdW and 0.29 (25%) in RPBE. In rev-vdW-DF2, all of them were too strong. RPBE's error is mostly that of NH₃ and two alkanes, which it binds too weakly or not at all. In rev-vdW-DF2, 7 differences between them of over 0.2 eV (0.61 on average) were 25% off, and 100% had the right sign. So rev-vdW-DF2 missed our pass mark (0.2 eV and 25%, with differences under 50% off and 85% right in sign). Trends between faces are barely tested. No measured case had a halogen, a precursor or a large ligand, or was on Mo or a compound.", "A random 75 early fragments were searched again, about three times as hard and from another seed. In rev-vdW-DF2 that found a state over 0.1 eV lower (3% of a mean formation energy) in 6 of them, by at most 0.8 eV. The larger ones among them had had about 50 to 65 starts on PET-MAD, where later ones have 112."], "adsorption_energy_eV": {"reaction": "Si2Cl6(g) → Si2Cl6*", "rev-vdW-DF2": -0.54, "r²SCAN+rVV10": -0.64, "optB88-vdW": -0.71, "RPBE": 0.53, "range": "1.24 eV, 205% of their mean size (0.17 eV without RPBE)", "signs": "differ, but only by RPBE's"}, "formation_energy_eV": {"reaction": "6 HCl(g) + 2 SiH4(g) → Si2Cl6* + 7 H2(g)", "rev-vdW-DF2": -5.29, "r²SCAN+rVV10": -5.56, "optB88-vdW": -5.62, "RPBE": -3.48, "range": "2.14 eV, 43% of their mean size (0.33 eV without RPBE)", "signs": "agree"}, "desorption": {"about": "Whole, by detailed balance with an ideal gas, assuming that every collision sticks with no barrier, on 15 sites a nm². It may react sooner. The adsorbate's atoms vibrate harmonically on a rigid slab, with imaginary modes and those under 50 cm⁻¹ raised to that, which understates the entropy of what is loosely bound.", "°C": [200, 300, 400], "rev-vdW-DF2_zero_point_change_on_adsorbing_eV": 0.02, "free_energy_of_adsorption_at_10_Pa_eV": {"rev-vdW-DF2": [0.77, 1.03, 1.28], "r²SCAN+rVV10": [0.67, 0.93, 1.19], "optB88-vdW": [0.6, 0.86, 1.12]}, "log10_rate_constant_per_s": {"rev-vdW-DF2": [11.9, 12.7, 13.2], "r²SCAN+rVV10": [10.8, 11.8, 12.5], "optB88-vdW": [10.1, 11.2, 12.0], "range": [1.8, 1.5, 1.2]}, "unbound_at_this_structure_or_too_weakly_bound_for_a_rate_in": ["RPBE"]}, "in_rev-vdW-DF2": {"bonded": "no bond to the slab", "bonds_to_the_slab_Å": "none, and the nearest contact is 3.18 Å", "own_bonds_Å": {"Cl1–Si2": 2.05, "Si2–Cl3": 2.05, "Si2–Cl4": 2.05, "Si2–Si5": 2.37, "Si5–Cl6": 2.05, "Si5–Cl7": 2.06, "Si5–Cl8": 2.05}, "bader_charge_e": -0.09, "bader_charges_e": {"Cl1": -0.71, "Si2": 2.15, "Cl3": -0.74, "Cl4": -0.73, "Si5": 2.13, "Cl6": -0.73, "Cl7": -0.73, "Cl8": -0.71}, "work_function_eV": {"clean": 5.01, "with_it": 4.75}, "largest_move_of_a_slab_atom_Å": 0.03, "wavenumbers_cm-1": "11 15 18 28 30 31 35 78 80 113 115 128 161 166 194 197 224 323 426 550 557 560 577 581", "structure_Å": "Cl1 0.00 0.00 6.02; Si2 0.49 0.41 4.07; Cl3 0.97 -1.34 3.13; Cl4 -1.13 1.27 3.15; Si5 2.33 1.90 4.03; Cl6 3.96 1.00 3.15; Cl7 1.85 3.60 2.98; Cl8 2.82 2.44 5.94"}, "run_times": ["a search for a fragment's poses with the learned potential PET-MAD (88 atoms): 598 s on 16 vCPUs (AMD EPYC).", "relaxations with a learned potential, and not DFT (88 atoms): 24 s on one shared H100.", "rev-vdW-DF2 relaxation of a slab, 6 runs (80 to 88 atoms): 40 to 414 s each on 16 vCPUs (AMD EPYC, Intel Xeon).", "rev-vdW-DF2 single point on a slab, with a search for lower electronic states, 3 runs (80 to 88 atoms): 38 to 545 s each on 16 vCPUs (AMD EPYC, Intel Xeon).", "r²SCAN+rVV10 single point on a slab, with a search for lower electronic states, 2 runs (80 to 88 atoms): 363 to 477 s each on 16 vCPUs (Intel Xeon).", "optB88-vdW single point on a slab, with a search for lower electronic states, 2 runs (80 to 88 atoms): 35 to 52 s each on 16 vCPUs (AMD EPYC).", "RPBE single point on a slab, with a search for lower electronic states, 2 runs (80 to 88 atoms): 28 to 106 s each on 16 vCPUs (AMD EPYC, Intel Xeon).", "rev-vdW-DF2 force constants of an adsorbate by finite differences in the DFT code, 2 runs (88 atoms): 493 to 546 s each on 16 vCPUs (AMD EPYC)."]}